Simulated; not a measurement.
{"formula": "ZrSnO4", "space_group": "I-4m2", "property": "refractive index and optical absorption", "method": {"name": "r²SCAN by independent particles, moved to HSE06's gap, without excitons, local fields, phonons or spin–orbit coupling", "program": "dft", "known_error": "In our tests on 54 crystals with direct gaps over 1.2 eV, it missed the refractive index measured below the gap by 3% on average, while Abbe numbers were about a quarter too high, and absorption near the edge was often only half the measured."}, "notes": ["The remaining notes are on the crystal's structure and ground state.", "The gap in r²SCAN is typically 20 to 30% too narrow, by our tests."], "caution": "The crystal's structure or ground state is in some doubt; see the notes after the results.", "structure": {"cell": {"a": 3.969, "c": 10.718}, "sites": [["Zr", "2a", 0, 0, 0], ["Sn", "2c", 0, 0.5, 0.25], ["O", "4e", 0, 0, 0.2027], ["O", "4f", 0, 0.5, 0.0541]], "relaxed_in": "r²SCAN", "starting_structure": "a calculated one from the Alexandria database"}, "values": {"refractive_index_at_long_wavelengths": 1.91, "electronic_permittivity": 3.65, "refractive_index_at_589_nm": 1.95, "refractive_index_at_589_nm_by_polarisation": {"across c": 1.94, "along c": 1.96}, "birefringence_at_long_wavelengths": 0.016, "birefringence_at_589_nm": 0.016, "abbe_number": 38, "onset_of_direct_absorption_at_1_per_μm_eV": 5.47, "onset_above_band_gap_eV": 0.52, "onset_of_direct_absorption_at_10_per_μm_eV": 6.07, "direct_absorption_at_589_nm_per_μm": 0, "efficiency_of_an_ideal_solar_cell_0.5_μm_thick_by_direct_absorption_percent": 0.0}, "ground_state": {"method": "r²SCAN", "program": "dft", "energy_above_hull_meV_per_atom": 86, "magnetic_order": "none"}, "notes_on_the_results": {"notes": ["Every transition is moved up by 1.07 eV, which makes the least direct gap 5.28 eV, as in HSE06. The band gap in HSE06 is 4.95 eV, and without phonons nothing is absorbed between the two.", "The transition across r²SCAN's least direct gap, at Γ, is weak: its Kane energy 2|p|²/m is 0.47 eV, as a mean over polarisations (0.71 across c and 0.00 along c). That is summed over the 2 transitions within about 0.03 eV of the lowest. The first transition at that point whose mean Kane energy is 1 eV or more lies 0.23 eV higher.", "Some polarisation reaches 1 per μm at 5.41 eV, and at 5.50 eV all of them do, a spread of 0.09 eV. By axis, it is first reached at 5.41 eV across c and 5.50 eV along c.", "Up to 12 eV, the mean ε₂, smoothed, has peaks of 5.1 at 7.1 eV and 5.8 at 9.7 eV.", "The onsets share the error of HSE06's gap. In our tests on crystals other than halides to which it gave 4 to 6 eV, HSE06 missed 14 measured band gaps by 0.4 eV on average, nearly always too narrow, and 28 edges of absorption by as much, either way.", "The remaining notes are on the crystal's structure and ground state.", "Another structure of this formula, one from Alexandria in space group Cmmm, lies 44 meV per atom below the crystal."]}, "run_times": {"this_property": ["HSE06 single point with band energies (6 atoms, 75 k-points, bands at 5 k-points): 11 s on 16 vCPUs (AMD EPYC).", "r²SCAN single point with independent-particle optics, 2 runs (6 atoms, 200 k-points): 4 s (1 k-point for the optics, 17 empty bands) and 17 s (24 empty bands) on 4 vCPUs (AMD EPYC).", "Together these used 4.3 vCPU-minutes."]}}